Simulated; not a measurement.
{"material": "amorphous SiO₂/largely crystalline HfO₂ with an oxide layer of 75% Ge and 25% Ta", "family": "dipole layers between amorphous silica and largely crystalline hafnia", "design": {"dopant": "Ta", "codopant": "Ge", "share": 75}, "added_cations_1e14_per_cm2": {"Ge": 5.44, "Ta": 1.81}, "method": "Learned potentials made this structure. NEP89 quenched the two films, and PET-MAD relaxed them, and then, with every mass set to 25 u, melted the middle of the stack at 5000 K, held it at 3200 K for 4.5 ps, cooled it to 1400 K in 9 ps and then to 100 K, and relaxed it. r²SCAN at 500 eV (PAW, Γ point, dipole correction) then relaxed it for up to 12 steps, towards 0.12 eV/Å. Atoms tagged 0 stayed where the potentials put them, and those tagged 2 moved as one body. The undoped stacks' and crystalline oxides' values were calculated beforehand in the DFT code, with the same PAW files. A threshold shift is the vacuum step of a blank, which is the same stack with a layer of HfO₂, less this stack's.", "check_against_measurements": "This method missed its check: for six elements, differences between mean shifts were 0.32 V off, where 0.25 was allowed and predicting no change gives 0.44. That supports a large change's direction, and not its size. The other quantities are unchecked. No measured shift was compared for Ge.", "limits": "There is no silicon channel, gate metal or fixed charge, and the layer was put at the interface by hand. The potentials have no explicit long-range electrostatics. PET-MAD's energies favour large dipoles more than r²SCAN's do, so it probably exaggerates differences between layers. The slab's free faces can set its gap. The melt's height is fixed by an assumed volume for each oxide, which the added thickness mostly repeats.", "note": "This is one small glass. Its step scatters from glass to glass by 0.6 to 1.2 V, depending on the layer, so only the mean of many is a prediction. A state's shares are as the DFT code divides it among the atoms, and another division would give other shares.", "zero_of_the_shifts": "The blank only adds HfO₂ to HfO₂, which should shift nothing, yet its vacuum step lies 0.26 ± 0.05 V from that of the stack with no layer, for an unknown cause. So the zero of these shifts is unsure by about that much, and those from the blank were mostly more negative than the measured ones. This layer's mean shift is negative from the blank and positive from the stack with no layer, so the calculation doesn't show which way it moves a threshold.", "threshold_shift_of_all_cells_V": {"mean": -0.209, "standard_error": 0.072, "cells": 126, "mean_from_the_stack_with_no_layer": 0.06}, "r2SCAN": {"vacuum_step_hafnia_less_silica_eV": -1.849, "slab_gap_eV": 4.045, "highest_filled_state_shares": {"O": 0.95, "Si": 0.0, "Hf": 0.04, "Ta": 0.0, "Ge": 0.01}, "lowest_empty_state_shares": {"O": 0.44, "Si": 0.01, "Hf": 0.1, "Ta": 0.29, "Ge": 0.16}, "threshold_shift_V": 0.147, "largest_force_left_eV_per_angstrom": 0.564, "dopants": {"Ge": {"effective_coordination_number": 4.11, "oxygen_bond_angstrom": 1.759, "share_of_its_oxygens_on_Si": 0.3, "share_of_its_oxygens_on_Hf": 0.35}, "Ta": {"effective_coordination_number": 5.82, "oxygen_bond_angstrom": 1.977, "share_of_its_oxygens_on_Si": 0.08, "share_of_its_oxygens_on_Hf": 0.67}}, "Si_O_Si_bridges": 43, "oxygens_on_one_Si": 10, "O_O_bonds": 0}, "structure_from_the_learned_potentials": {"cell_angstrom": [10.5, 10.5, 29.0], "elements": "O O O O O Si Si Si Si O Si Si O O O O O O O O Si Si O O Si Si O O O O Si O O Si Si O O Si O O Si Si Si Si O Si O O O O O O Si Si O O O Si O O O O O Si O O O O O Si O O Hf O Hf Hf Hf Hf O O O O O O O O O O O Hf O O O O O O O O O O O O O O Hf Hf Hf O O O O O Hf Hf Hf O O O O O Hf Hf Hf Hf Hf Hf O Hf O Hf Hf O O O O O Hf Hf O O Hf O O O O Ta Ge Ta O O Ge Ge O Ge O O O O O O O O O O O O Ge Ge O", "tags": "0110100111100100111001010110001111000011111110111000011100000000001110012211112111212112212221211212122112122121212112121221222211221111212221121111111111111111111111111", "positions_angstrom": [[1.5, 6.109, 8.491], [8.8, 3.014, 15.593], [2.346, 8.597, 12.235], [9.453, 1.032, 5.164], [4.097, 1.642, 14.677], [4.208, 8.184, 6.169], [9.647, 2.476, 5.959], [4.331, 1.103, 13.173], [1.46, 7.439, 11.47], [3.992, 9.735, 10.616], [7.275, 4.634, 9.561], [3.072, 6.487, 8.357], [7.533, 4.379, 7.86], [10.192, 8.741, 13.993], [8.498, 3.562, 5.545], [2.8, 2.696, 7.483], [2.192, 1.579, 9.745], [8.128, 7.351, 12.097], [3.102, 6.179, 16.796], [9.347, 2.106, 7.522], [7.524, 4.675, 6.274], [9.107, 6.499, 11.102], [7.769, 8.031, 7.602], [2.031, 3.571, 11.552], [6.704, 9.218, 7.632], [0.304, 7.18, 8.829], [7.26, 9.315, 13.738], [3.265, 4.152, 5.399], [8.193, 6.123, 5.889], [9.105, 8.671, 5.362], [1.902, 1.972, 11.291], [8.213, 1.814, 11.784], [9.287, 0.698, 9.632], [6.675, 1.995, 11.269], [9.963, 10.041, 5.675], [0.976, 9.902, 5.156], [5.645, 8.907, 6.447], [2.952, 1.328, 8.348], [6.311, 0.651, 10.451], [0.374, 1.52, 11.61], [4.979, 6.318, 10.755], [3.956, 8.913, 12.008], [9.431, 0.889, 11.224], [7.726, 3.96, 16.299], [9.404, 7.065, 9.625], [2.338, 2.895, 5.926], [9.317, 9.876, 11.752], [3.78, 6.714, 9.763], [6.269, 5.915, 9.823], [3.351, 7.867, 7.522], [0.69, 3.065, 5.794], [9.98, 10.101, 7.297], [4.397, 5.188, 6.037], [5.16, 10.324, 9.703], [5.896, 9.073, 9.016], [1.284, 4.733, 18.302], [5.934, 4.643, 5.834], [2.359, 10.478, 5.771], [3.961, 5.355, 7.605], [3.424, 9.337, 5.349], [2.252, 0.192, 7.403], [2.692, 1.472, 5.176], [4.458, 0.77, 8.611], [8.807, 7.499, 6.496], [10.143, 7.243, 7.359], [4.354, 6.725, 5.422], [1.192, 8.041, 9.95], [8.515, 5.027, 10.63], [6.67, 3.253, 10.208], [9.003, 0.622, 8.079], [7.481, 0.161, 7.649], [2.362, 6.173, 11.8], [3.936, 4.893, 23.415], [5.086, 3.142, 23.84], [8.078, 8.508, 19.761], [4.367, 4.988, 15.674], [2.637, 4.998, 19.711], [0.232, 10.056, 18.524], [10.336, 3.151, 23.844], [1.546, 10.049, 20.151], [3.968, 6.562, 19.554], [6.744, 10.1, 20.089], [2.644, 3.149, 23.791], [1.558, 3.042, 20.216], [5.407, 4.893, 22.026], [1.721, 0.625, 14.657], [1.641, 1.303, 18.269], [5.406, 8.395, 22.024], [10.333, 10.15, 23.839], [2.738, 1.673, 16.148], [7.891, 10.149, 23.79], [7.933, 8.398, 21.832], [5.407, 1.396, 22.021], [6.597, 1.287, 18.28], [2.642, 10.146, 23.787], [3.976, 3.166, 19.462], [9.486, 1.364, 17.979], [2.686, 1.401, 21.832], [4.266, 8.583, 18.055], [2.684, 8.4, 21.827], [0.727, 2.506, 16.34], [5.084, 10.145, 23.837], [5.081, 6.643, 23.839], [5.586, 6.44, 16.262], [7.659, 4.787, 19.654], [1.272, 10.151, 22.314], [3.024, 1.388, 19.728], [7.935, 4.897, 21.834], [10.332, 6.648, 23.84], [5.993, 10.069, 16.364], [7.89, 6.652, 23.79], [2.164, 8.49, 15.298], [6.525, 3.145, 22.314], [0.396, 3.039, 18.531], [1.275, 3.152, 22.316], [6.864, 6.731, 20.181], [9.264, 10.29, 19.943], [7.936, 1.401, 21.833], [6.764, 8.472, 18.237], [7.894, 3.149, 23.791], [5.456, 6.882, 18.157], [3.934, 8.394, 23.412], [9.184, 8.398, 23.418], [8.112, 1.544, 19.669], [6.521, 6.645, 22.315], [9.188, 4.898, 23.418], [2.64, 6.65, 23.783], [3.94, 1.395, 23.415], [1.594, 6.703, 20.252], [5.458, 3.0, 18.018], [6.523, 10.146, 22.314], [0.156, 8.4, 22.028], [4.146, 1.064, 17.708], [0.131, 10.239, 16.446], [4.158, 10.198, 19.872], [8.773, 6.076, 18.595], [9.188, 1.4, 23.419], [2.902, 8.356, 19.718], [0.158, 1.404, 22.028], [2.685, 4.895, 21.83], [1.27, 6.649, 22.311], [6.682, 3.016, 20.21], [1.681, 8.486, 18.064], [0.156, 4.899, 22.026], [8.244, 8.28, 15.996], [9.109, 6.93, 16.928], [0.884, 9.644, 14.912], [5.517, 10.102, 18.312], [4.934, 7.59, 11.819], [0.013, 6.785, 11.908], [3.111, 4.721, 12.282], [7.408, 9.731, 15.435], [6.112, 3.747, 15.998], [8.732, 8.79, 12.956], [4.69, 4.916, 11.548], [8.236, 5.483, 16.048], [4.515, 9.961, 13.128], [5.587, 1.97, 12.5], [9.536, 8.404, 18.326], [3.689, 3.434, 16.767], [9.306, 3.256, 19.806], [0.343, 6.719, 16.35], [3.418, 4.701, 13.988], [8.528, 0.563, 15.246], [3.026, 1.338, 12.236], [5.815, 4.932, 18.601], [9.68, 1.544, 16.146], [1.934, 7.421, 16.646], [7.713, 3.562, 17.883]]}, "structure_after_r2SCAN": {"cell_angstrom": [10.5, 10.5, 29.0], "elements": "O O O O O Si Si Si Si O Si Si O O O O O O O O Si Si O O Si Si O O O O Si O O Si Si O O Si O O Si Si Si Si O Si O O O O O O Si Si O O O Si O O O O O Si O O O O O Si O O Hf O Hf Hf Hf Hf O O O O O O O O O O O Hf O O O O O O O O O O O O O O Hf Hf Hf O O O O O Hf Hf Hf O O O O O Hf Hf Hf Hf Hf Hf O Hf O Hf Hf O O O O O Hf Hf O O Hf O O O O Ta Ge Ta O O Ge Ge O Ge O O O O O O O O O O O O Ge Ge O", "tags": "0110100111100100111001010110001111000011111110111000011100000000001110012211112111212112212221211212122112122121212112121221222211221111212221121111111111111111111111111", "positions_angstrom": [[1.5, 6.109, 8.491], [8.807, 1.763, 15.396], [2.241, 8.449, 12.213], [9.453, 1.032, 5.164], [3.854, 1.464, 14.637], [4.208, 8.184, 6.169], [9.647, 2.476, 5.959], [4.14, 0.992, 13.093], [1.367, 7.187, 11.526], [3.862, 9.596, 10.529], [7.143, 4.497, 9.524], [3.072, 6.487, 8.357], [7.533, 4.379, 7.86], [10.233, 8.277, 13.64], [8.498, 3.562, 5.545], [2.8, 2.696, 7.483], [2.1, 1.458, 9.707], [8.15, 7.184, 11.801], [3.104, 5.001, 16.688], [9.347, 2.106, 7.522], [7.524, 4.675, 6.274], [9.084, 6.131, 10.999], [7.769, 8.031, 7.602], [1.954, 3.504, 11.33], [6.704, 9.218, 7.632], [0.241, 7.047, 8.833], [7.158, 8.665, 13.662], [3.265, 4.152, 5.399], [8.193, 6.123, 5.889], [9.105, 8.671, 5.362], [1.743, 1.901, 11.216], [8.037, 1.831, 11.749], [9.182, 0.615, 9.656], [6.489, 1.938, 11.242], [9.963, 10.041, 5.675], [0.976, 9.902, 5.156], [5.645, 8.907, 6.447], [2.952, 1.328, 8.348], [6.165, 0.522, 10.55], [0.212, 1.499, 11.584], [4.91, 6.214, 10.775], [3.843, 8.792, 11.94], [9.255, 0.864, 11.249], [7.707, 2.642, 16.183], [9.363, 6.577, 9.486], [2.338, 2.895, 5.926], [9.074, 9.92, 11.927], [3.666, 6.626, 9.825], [6.18, 5.807, 9.815], [3.351, 7.867, 7.522], [0.69, 3.065, 5.794], [9.98, 10.101, 7.297], [4.397, 5.188, 6.037], [5.067, 10.235, 9.69], [5.87, 9.035, 8.997], [1.186, 3.468, 18.207], [5.934, 4.643, 5.834], [2.359, 10.478, 5.771], [3.961, 5.355, 7.605], [3.424, 9.337, 5.349], [2.252, 0.192, 7.403], [2.692, 1.472, 5.176], [4.458, 0.77, 8.611], [8.807, 7.499, 6.496], [10.143, 7.243, 7.359], [4.354, 6.725, 5.422], [0.972, 7.893, 10.07], [8.355, 4.708, 10.651], [6.439, 3.118, 10.096], [9.003, 0.622, 8.079], [7.481, 0.161, 7.649], [2.388, 6.086, 12.1], [3.86, 3.56, 23.279], [5.01, 1.809, 23.704], [7.994, 7.084, 19.564], [4.291, 3.563, 15.457], [2.604, 3.672, 19.564], [0.154, 8.782, 18.382], [10.26, 1.819, 23.708], [1.455, 8.727, 19.999], [3.892, 5.231, 19.384], [6.655, 8.7, 19.936], [2.568, 1.817, 23.655], [1.496, 1.734, 20.096], [5.33, 3.56, 21.89], [2.168, -0.589, 14.778], [1.612, 0.063, 18.145], [5.329, 7.062, 21.888], [10.256, 8.818, 23.703], [2.648, 0.666, 16.235], [7.815, 8.816, 23.654], [7.857, 7.066, 21.696], [5.331, 0.063, 21.885], [6.569, -0.044, 18.174], [2.565, 8.814, 23.651], [3.962, 1.865, 19.497], [9.496, 0.105, 17.959], [2.609, 0.069, 21.696], [4.135, 7.307, 17.954], [2.607, 7.067, 21.691], [0.664, 1.324, 16.291], [5.007, 8.812, 23.701], [5.005, 5.31, 23.703], [5.524, 5.006, 15.986], [7.646, 3.534, 19.525], [1.195, 8.818, 22.178], [2.982, 0.104, 19.628], [7.858, 3.564, 21.698], [10.256, 5.315, 23.704], [5.721, 8.67, 16.273], [7.813, 5.319, 23.654], [1.973, 7.184, 15.06], [6.449, 1.813, 22.178], [0.288, 1.795, 18.488], [1.199, 1.819, 22.18], [6.826, 5.4, 20.127], [9.188, 8.928, 19.81], [7.86, 0.068, 21.697], [6.637, 7.076, 18.061], [7.817, 1.816, 23.655], [5.242, 5.554, 17.821], [3.858, 7.062, 23.276], [9.108, 7.065, 23.282], [8.067, 0.209, 19.562], [6.445, 5.312, 22.179], [9.111, 3.565, 23.282], [2.564, 5.317, 23.647], [3.863, 0.062, 23.279], [1.519, 5.388, 20.108], [5.451, 1.734, 18.023], [6.446, 8.814, 22.178], [0.08, 7.067, 21.892], [4.116, -0.118, 17.65], [0.114, 9.155, 16.231], [4.077, 8.904, 19.761], [8.664, 4.985, 18.491], [9.112, 0.068, 23.283], [2.785, 7.016, 19.569], [0.081, 0.071, 21.892], [2.609, 3.562, 21.694], [1.194, 5.316, 22.175], [6.625, 1.729, 20.038], [1.563, 7.207, 17.877], [0.079, 3.566, 21.89], [8.102, 6.979, 15.627], [8.977, 5.718, 16.714], [1.016, 8.617, 14.77], [5.429, 8.787, 18.242], [4.882, 7.513, 11.799], [0.004, 6.274, 11.787], [3.037, 4.509, 12.25], [7.204, 8.496, 15.406], [6.1, 2.36, 15.975], [8.657, 8.514, 12.816], [4.617, 4.809, 11.554], [8.164, 4.187, 15.95], [4.42, 9.884, 13.017], [5.372, 1.948, 12.478], [9.378, 7.251, 17.993], [3.633, 2.374, 16.975], [9.241, 1.948, 19.803], [0.224, 5.447, 16.182], [3.266, 4.031, 13.88], [8.159, -0.609, 15.769], [2.79, 1.24, 12.241], [5.857, 3.688, 18.46], [9.598, 0.32, 16.125], [1.832, 6.136, 16.452], [7.847, 2.297, 17.776]]}, "run_times": ["melt and quench of 2 cells with the learned potential PET-MAD, 64 runs (169 atoms): 2,138 to 6,758 s each on 4 vCPUs (AMD EPYC, Intel Xeon).", "r²SCAN relaxation, 127 runs (169 atoms): 109 to 902 s each on 16 vCPUs (AMD EPYC, Intel Xeon).", "HSE06 single point, 4 runs (169 atoms): 449 to 876 s each on 16 vCPUs (AMD EPYC, Intel Xeon)."]}